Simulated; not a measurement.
{"formula": "Y2Pt4Ga3Ge", "space_group": "P-4m2", "property": "optical response and colour of a metal", "method": {"name": "r²SCAN", "program": "dft", "known_error": "In our tests on 21 metals, its reflectance near 633 nm missed the measured one by 4 percentage points in the median, but by 19 to 28 in copper, TiN and AuAl₂, and in an earlier test by 38 in VN."}, "notes": ["The spectrum is that of independent particles, without local fields or spin–orbit coupling. The free electrons' damping isn't calculated, but taken as 0.1 eV. The transitions between bands are smeared by 0.1 eV, and their lifetimes, which would smooth peaks and dips, are left out.", "A reflectance is a flat surface's at normal incidence, and the colour is that of its mirror reflection in daylight. They and ε are means over polarisations. The film is free-standing and has that mean ε, and the sunlight is AM1.5G. The sphere is far smaller than the wavelength, and a value for a range is a mean over photon energy.", "The lowest plasmon is taken as the first energy at which ε₁ rises through zero with an ε₂ under 2, or under 5 if that zero is sharp. The strongest peak of energy loss can lie far higher. Over 8 eV ε₁ often grazes zero, so the plasmon can be many eV wide, and another zero could have counted. Its energy hasn't been tested against measurement."], "values": {"unscreened_plasma_energy_of_free_electrons_eV": 3.92, "least_unscreened_plasma_energy_over_polarisations_eV": 2.02, "polarisation_of_plasmon_and_onset": "across c", "lowest_plasmon_eV": 14.31, "interband_onset_eV": null, "reflectance_percent": {"450 nm": 43, "550 nm": 57, "633 nm": 59, "650 nm": 59}, "permittivity_at_633_nm": {"ε1": -3.5, "ε2": 17}, "interband_ε2": {"0.5 eV": 80, "0.75 eV": 59, "1 eV": 47, "1.25 eV": 37, "1.5 eV": 23, "2 eV": 17, "3 eV": 9.1, "5 eV": 7.8}, "plasmonic_quality_−ε1/ε2_at_633_nm": 0.2, "colour_CIELAB": {"L*": 80, "a*": -2, "b*": 14, "C*": 14}, "sunlight_absorbed_by_an_opaque_piece_percent": 39, "daylight_through_a_10_nm_film_percent": 30, "width_of_hyperbolic_range_eV": 0.0, "absorption_of_a_small_sphere_in_water_um2_per_um3": {"400 to 700 nm": 22, "700 to 1350 nm": 5.2}, "mean_interband_ε2_from_800_to_2500_nm": 47}, "structure": {"cell": {"a": 4.142, "c": 10.634}, "sites": [["Y", "2g", 0, 0.5, 0.2554], ["Pt", "1a", 0, 0, 0], ["Pt", "1b", 0.5, 0.5, 0], ["Pt", "2g", 0, 0.5, 0.6355], ["Ga", "1c", 0.5, 0.5, 0.5], ["Ga", "2g", 0, 0.5, 0.8647], ["Ge", "1d", 0, 0, 0.5]], "relaxed_in": "r²SCAN", "starting_structure": "a calculated one from the Alexandria database"}, "ground_state": {"method": "r²SCAN", "program": "dft", "energy_above_hull_meV_per_atom": 18, "magnetic_order": "none"}, "notes_on_the_results": {"notes": ["The free electrons' plasma energy is 3.92 eV (4.6 across c and 2.0 along c). The plasmon is given for light polarised across c, where the crystal conducts best. That polarisation's ε₁ first rises through zero at 1.82 eV, but with an ε₂ of 16 that is too damped to count as a plasmon. The lowest zero that is sharp, or has little loss, is the plasmon at 14.31 eV.", "Up to 8 eV, the mean ε₂ of the transitions between bands has a local peak of 82 at 0.5 eV. For light polarised across c, the ε₂ of the transitions between bands is already over 1 at 0.3 eV, the lowest energy that is looked at, so no onset is given. A clear window, in which it stays under 1 just above the plasmon, is looked for only where the plasmon lies under 5 eV.", "At 633 nm, by axis, ε is 0.44 + 20i across c and −11 + 11i along c. Depending on the polarisation, it reflects 54% across c and 70% along c, a contrast of 16 points.", "The absorption of a small sphere of it in water has no strong, clear peak between 0.5 and 5 eV, but rises to 58 μm² per μm³ by 5 eV. The sphere's plasmon needs ε₁ near −3.5 and a small ε₂.", "From 4.59 eV to 6.33 eV, ε₁ is negative for one polarisation and positive for another, and that is the widest of several such stretches. But to count as hyperbolic it has to be larger in size than ε₂ in both, and no such range is 0.05 eV wide. Within that stretch it comes nearest at 5.92 eV, where ε is 1.3 + 6.9i across c and −2.2 + 6.0i along c."]}, "run_times": {"this_property": ["r²SCAN single point with independent-particle optics (10 atoms, 324 k-points, 162-point k-mesh for the optics, 160 bands, k·p interpolation between the k-points): 2.3 min on 4 vCPUs (Intel Xeon)."]}}